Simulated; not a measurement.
{"fragment": "SiHF", "formula": "SiHF", "face": "MnP-type RhSi(011)", "about": "Part of a network of reactions for the thermal atomic layer deposition of RhSi on itself. The slab was cut from the crystal at rev-vdW-DF2's lattice (a = 5.570, b = 3.107, c = 6.393 Å), and is 7.0 Å thick, with its lowest 50% of atoms held and Si outermost. In rev-vdW-DF2 it had the lowest surface energy of 38 endings of 9 low-index faces that aren't polar, each in its smallest cell, at chemical potentials midway between those of the film's equilibria with its two neighbouring solids. In rev-vdW-DF2's tests of this slab with Cl, CO and an adatom, a finer k-mesh than the energies' moved an energy of adsorption by up to 0.02 eV (1.2%), and more held layers by 0.05 eV (3.8%), where the percentages are of those energies' mean size. The film is taken to be this form of the crystal, though it may grow in another, or be amorphous.", "method": "Plane-wave PAW DFT. rev-vdW-DF2 made the structures and vibrations, from starts that learned potentials proposed, and r²SCAN+rVV10, optB88-vdW and RPBE are single points on those structures. optB88-vdW is close kin to rev-vdW-DF2, so their agreement shows little, and RPBE has no dispersion, so it binds large fragments too weakly. A star marks what is adsorbed. Each fragment is alone in its cell on a clean face, where a film that grows is crowded and rough. Energies are electronic, with no zero-point energy unless they say so. The slab is Rh48Si48, with its lowest 48 atoms held, in a cell of 1.58 nm² by 22.5 Å, with a dipole correction. Its k-mesh is 2×2 shifted for structures and 2×2 shifted for energies, which are extrapolated from a Gaussian smearing of 0.2 eV. Each energy had a search for lower electronic states. rev-vdW-DF2's also tested for a magnet, and the other methods have spin only where it found one. Free molecules and solids were relaxed in rev-vdW-DF2 too, in cells and meshes of their own, and each method has one cutoff for them and the slab. Atoms count as bonded within 1.22 times the sum of their covalent radii plus 0.1 Å, and hollows of different stacking aren't told apart. Wavenumbers are with the slab held still, so by the reduced mass the stretch of a bond to one of its atoms is too low, by up to about half where that atom is much the lighter.", "search": "The learned potential PET-MAD relaxed 40 starts, which were made by docking it at random sites. It then tried 16 changes to the lowest. Another learned potential relaxed 96 more starts. DFT relaxed 4 of the proposed structures.", "known_errors": ["Against 9 binding energies of H, O and small molecules on Ru, Rh and Ir, derived from measurements, the mean absolute error was 0.33 eV (29% of the mean size) in rev-vdW-DF2, 0.49 (43%) in r²SCAN+rVV10, 0.33 (29%) in optB88-vdW and 0.29 (25%) in RPBE. In rev-vdW-DF2, all of them were too strong. RPBE's error is mostly that of NH₃ and two alkanes, which it binds too weakly or not at all. In rev-vdW-DF2, 7 differences between them of over 0.2 eV (0.61 on average) were 25% off, and 100% had the right sign. So rev-vdW-DF2 missed our pass mark (0.2 eV and 25%, with differences under 50% off and 85% right in sign). Trends between faces are barely tested. No measured case had a halogen, a precursor or a large ligand, or was on Mo or a compound.", "A random 75 early fragments were searched again, about three times as hard and from another seed. In rev-vdW-DF2 that found a state over 0.1 eV lower (3% of a mean formation energy) in 6 of them, by at most 0.8 eV. The larger ones among them had had about 50 to 65 starts on PET-MAD, where later ones have 112."], "first_starts_that_became_something_else_on_PET-MAD": {"SiH* + F*": 2, "SiF* + H*": 2, "F* + H* + Si*": 1}, "formation_energy_eV": {"reaction": "HF(g) + SiH4(g) → SiHF* + 2 H2(g)", "rev-vdW-DF2": -2.21, "r²SCAN+rVV10": -2.33, "optB88-vdW": -2.19, "RPBE": -1.61, "range": "0.72 eV, 35% of their mean size (0.14 eV without RPBE)", "signs": "agree"}, "in_rev-vdW-DF2": {"bonded": "Si to 2 Rh", "bonds_to_the_slab_Å": {"Si2–Rh(s)": [2.35, 2.35]}, "own_bonds_Å": {"F1–Si2": 1.62, "Si2–H3": 1.5}, "bader_charge_e": 0.45, "bader_charges_e": {"F1": -0.86, "Si2": 1.95, "H3": -0.64}, "work_function_eV": {"clean": 4.84, "with_it": 4.93}, "d_band_centre_of_the_bonded_atoms_when_clean_eV": -2.06, "largest_move_of_a_slab_atom_Å": 0.16, "wavenumbers_cm-1": "50 105 188 235 328 511 796 817 2068", "poses_and_their_eV_above_it_on_the_structures_mesh": [["Si to 2 Rh", 0.0], ["Si to 2 Rh and 1 Si; H to 1 Rh", 0.32], ["Si to 1 Rh and 1 Si", 0.41]], "structure_Å": "F1 0.00 0.00 2.40; Si2 -0.58 -1.07 1.33; H3 -1.00 -2.22 2.20; Rh(s) 0.65 -1.38 -0.65; Rh(s) -1.96 -0.37 -0.43"}, "run_times": ["a search for a fragment's poses with the learned potential PET-MAD (99 atoms): 167 s on 16 vCPUs (AMD EPYC).", "relaxations with a learned potential, and not DFT (99 atoms): 16 s on one shared H100.", "rev-vdW-DF2 relaxation of a slab, 5 runs (96 to 99 atoms): 34 to 209 s each on 16 vCPUs (AMD EPYC).", "rev-vdW-DF2 single point on a slab, with a search for lower electronic states, 3 runs (96 to 99 atoms): 20 to 354 s each on 16 vCPUs (AMD EPYC, Intel Xeon).", "r²SCAN+rVV10 single point on a slab, with a search for lower electronic states, 2 runs (96 to 99 atoms): 98 to 629 s each on 16 vCPUs (AMD EPYC, Intel Xeon).", "optB88-vdW single point on a slab, with a search for lower electronic states, 2 runs (96 to 99 atoms): 34 to 39 s each on 16 vCPUs (AMD EPYC).", "RPBE single point on a slab, with a search for lower electronic states, 2 runs (96 to 99 atoms): 19 to 71 s each on 16 vCPUs (AMD EPYC, Intel Xeon).", "rev-vdW-DF2 force constants of an adsorbate by finite differences in the DFT code (99 atoms): 321 s on 16 vCPUs (AMD EPYC)."]}